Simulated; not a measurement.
{"material": "amorphous Hf₀.₈Al₀.₂O₁.₉ on monolayer MoTe₂", "family": "amorphous insulators on monolayer channels", "design": {"channel": "MoTe2", "host": "Hf", "guest": "Al", "share": 0.2, "nitrogen": 0}, "what": "one periodic stack of amorphous Hf₀.₈Al₀.₂O₁.₉ and monolayer MoTe₂, with two interfaces", "formula": "Al10Hf40Mo12H8O99Te24", "method": "A stack is periodic, with one perfect trigonal prismatic sheet of 12 formula units between the two faces of a film of the insulator. The film was melted and quenched alone by the learned potential PET-MAD, with every mass set to 25 u, and four hydrogens on each face, which extra anions balance (two H₂O in an oxide). Restraints kept it within 21 Å, the anions apart, and each hydrogen on an anion near its face. That potential, with D3's dispersion, laid the sheet on the film and set the stack's height. Then r²SCAN+rVV10 relaxed its atoms for up to about eight steps at Γ, and r²SCAN at one other k-point lined up the sheet and the film's middle by the potentials at their atoms. The insulator's edges are medians over 6 cells of the glass alone, which PET-MAD quenched and r²SCAN relaxed. They are from PBE0 with 1/ε∞ of exact exchange, in one snapshot of PET-MAD's zero-point and 300 K vibrations. The sheet is cut from the 2H crystal, as r²SCAN+rVV10 relaxes that. Its edges are the free sheet's in HSE06, each moved as spin–orbit coupling moves r²SCAN's. The code is our DFT code, but for the crystal, the spin–orbit shifts and the glass's ε∞, which are VASP's.", "check_against_measurements": {"summary": "This method failed its check, against 20 barriers for holes by photoemission on MoS₂ and WS₂ of one or more layers. A change of insulator was 1.31 eV off (root mean square), where 0.5 was allowed and predicting no change gives 1.28. The values were 1.0 eV off, and the worst, one each of TiO₂ and ZnO, 2.5 eV. Three changes of channel on silica were 0.95 eV off, against 0.57. Six conduction edges by internal photoemission were from 0.4 eV too low to 1.4 eV too high. These figures are from before hydrogen was tethered to the anions in the melt. The channel's gap, which the barrier for electrons subtracts, is unchecked, as are the density, the permittivity and the bonds.", "properties": {}}, "caveats": ["The barriers rest on the dipoles of the film's faces, which the potential and the assumed amount of hydrogen set, and the standard errors leave that out. The potential feels no long-range field, and nothing keeps a film unpolarised. So a stack's barriers are for the film's middle, between faces whose own can differ by 2 eV. An insulator that is grown on a sheet may meet it quite differently, and its screening of the sheet's gap isn't included.", "A stack has a gap if r²SCAN gives it over 0.3 eV at its one k-point. The others are averaged in, and the mean is unsound if they are the majority.", "By our own rule, a cell is partly crystallised if its cations' strongest Bragg peak is over half a perfect crystal's. Glassy ones have 0.15 to 0.4 of it, and some lie between.", "The hybrid's gaps of these glasses can miss those of real films by about 2 eV either way. Silica's is 9.9 eV against a measured 8.9 (Afanas'ev and Stesmans, 2000).", "The quick quench leaves defects in some films, such as molecules of water, or silicon with under four anions."], "this_stack": {"electron_barrier_ev": 2.251, "hole_barrier_ev": 2.766, "r2scan_gap_at_one_k_point_ev": 1.533}, "mean_of_all_stacks": {"electron_barrier_ev": 1.802, "hole_barrier_ev": 3.215, "percent_with_a_gap": 100.0}, "partly_crystallised": false, "strongest_bragg_peak_of_the_cations": 0.217, "closest_pair_across_without_hydrogen": {"atoms": "Te–O", "angstrom": 3.31}, "hydrogens_on_no_anion": 0, "oxygens_with_two_or_more_hydrogens": 2, "quench_ps": 13.8, "structure_from_learned_potential": {"lattice_angstrom": [[12.271, 0.0, 0.0], [-6.135, 10.627, 0.0], [0.0, 0.0, 25.204]], "sites_fractional": [["Mo", 0.1558, 0.661, 0.0807], ["Te", 0.8231, 0.3287, 0.0086], ["Te", 0.8251, 0.3302, 0.1507], ["Mo", 0.3238, 0.9958, 0.0809], ["Te", 0.9908, 0.6626, 0.009], ["Te", 0.9898, 0.6628, 0.1516], ["Mo", 0.1566, 0.1613, 0.0796], ["Te", 0.8235, 0.8277, 0.0085], ["Te", 0.822, 0.8272, 0.1515], ["Mo", 0.3218, 0.4939, 0.0785], ["Te", 0.9896, 0.1603, 0.0084], ["Te", 0.9908, 0.1618, 0.1512], ["Mo", 0.4903, 0.8283, 0.0809], ["Te", 0.1554, 0.4954, 0.008], ["Te", 0.1562, 0.4934, 0.1508], ["Mo", 0.4909, 0.3286, 0.0793], ["Te", 0.1572, 0.9942, 0.0088], ["Te", 0.1567, 0.9961, 0.1517], ["Mo", 0.6567, 0.661, 0.0795], ["Te", 0.3234, 0.3272, 0.0078], ["Te", 0.324, 0.329, 0.1497], ["Mo", 0.8236, 0.9944, 0.08], ["Te", 0.4902, 0.6628, 0.0087], ["Te", 0.4871, 0.657, 0.1498], ["Mo", 0.6568, 0.1627, 0.08], ["Te", 0.3227, 0.8275, 0.0107], ["Te", 0.3236, 0.8283, 0.1522], ["Mo", 0.8243, 0.4963, 0.0799], ["Te", 0.4897, 0.1604, 0.0086], ["Te", 0.4909, 0.1635, 0.1514], ["Mo", 0.9902, 0.829, 0.0803], ["Te", 0.6577, 0.495, 0.0083], ["Te", 0.6568, 0.4946, 0.151], ["Mo", 0.9901, 0.328, 0.0793], ["Te", 0.6562, 0.9945, 0.0092], ["Te", 0.6585, 0.9978, 0.151], ["O", 0.191, 0.8919, 0.6233], ["Hf", 0.312, 0.9984, 0.5621], ["O", 0.1927, 0.9216, 0.8334], ["O", 0.9997, 0.5889, 0.5246], ["Hf", 0.4816, 0.8927, 0.7111], ["O", 0.9524, 0.46, 0.6162], ["O", 0.3289, 0.4413, 0.4756], ["O", 0.9936, 0.84, 0.747], ["O", 0.9954, 0.595, 0.765], ["Hf", 0.8149, 0.1141, 0.32], ["Hf", 0.0453, 0.7565, 0.8068], ["O", 0.458, 0.0024, 0.7707], ["Hf", 0.3454, 0.2883, 0.4425], ["O", 0.984, 0.2434, 0.2913], ["Hf", 0.1032, 0.7066, 0.5829], ["Al", 0.3431, 0.2459, 0.7407], ["Hf", 0.9623, 0.4045, 0.3003], ["O", 0.4327, 0.9185, 0.8847], ["Hf", 0.3147, 0.8129, 0.4637], ["O", 0.8656, 0.7666, 0.3067], ["O", 0.4615, 0.662, 0.5489], ["O", 0.8582, 0.0984, 0.4941], ["Hf", 0.2337, 0.592, 0.3538], ["Hf", 0.719, 0.5223, 0.4545], ["O", 0.5967, 0.5599, 0.5038], ["O", 0.0929, 0.8437, 0.5346], ["O", 0.588, 0.7962, 0.2555], ["O", 0.6995, 0.8741, 0.5762], ["O", 0.6801, 0.6248, 0.3908], ["O", 0.155, 0.466, 0.2923], ["O", 0.0796, 0.7978, 0.3238], ["O", 0.2114, 0.4241, 0.3822], ["O", 0.2235, 0.0893, 0.5628], ["O", 0.6988, 0.8275, 0.4785], ["O", 0.773, 0.3726, 0.7205], ["Hf", 0.0256, 0.5605, 0.4432], ["O", 0.8084, 0.8883, 0.6817], ["O", 0.648, 0.1111, 0.4882], ["O", 0.3884, 0.4005, 0.7159], ["Hf", 0.6563, 0.9546, 0.5105], ["O", 0.9121, 0.641, 0.412], ["O", 0.1749, 0.699, 0.8334], ["O", 0.6583, 0.6659, 0.6267], ["O", 0.5098, 0.2756, 0.3073], ["Hf", 0.3262, 0.8768, 0.8226], ["O", 0.0432, 0.5532, 0.3599], ["O", 0.2102, 0.6206, 0.5961], ["O", 0.8179, 0.7116, 0.4796], ["Al", 0.9284, 0.1985, 0.5539], ["O", 0.7382, 0.8095, 0.7984], ["O", 0.6242, 0.0524, 0.3345], ["O", 0.0508, 0.0069, 0.6612], ["Hf", 0.6486, 0.426, 0.726], ["O", 0.3595, 0.33, 0.3585], ["O", 0.2308, 0.7263, 0.2919], ["O", 0.291, 0.8093, 0.5441], ["Hf", 0.918, 0.6347, 0.3292], ["Hf", 0.5544, 0.3458, 0.578], ["Hf", 0.5617, 0.4542, 0.3475], ["O", 0.5543, 0.4037, 0.6559], ["Al", 0.8145, 0.6567, 0.6296], ["Al", 0.171, 0.3919, 0.4518], ["O", 0.6433, 0.9593, 0.6703], ["O", 0.6416, 0.2268, 0.4107], ["O", 0.9276, 0.5323, 0.2702], ["Hf", 0.4667, 0.5209, 0.6506], ["O", 0.0235, 0.3859, 0.4499], ["O", 0.1327, 0.9523, 0.4082], ["Hf", 0.7148, 0.7289, 0.5439], ["O", 0.7496, 0.5347, 0.5775], ["O", 0.207, 0.4805, 0.7803], ["O", 0.8512, 0.116, 0.398], ["O", 0.6522, 0.3575, 0.5096], ["O", 0.2036, 0.2275, 0.7651], ["Hf", 0.8844, 0.9212, 0.7559], ["Al", 0.665, 0.8264, 0.6459], ["O", 0.365, 0.8424, 0.6548], ["Hf", 0.9772, 0.075, 0.4379], ["Al", 0.7409, 0.7762, 0.4214], ["O", 0.3684, 0.9994, 0.4856], ["Hf", 0.6348, 0.1125, 0.6164], ["O", 0.2506, 0.0489, 0.3224], ["O", 0.7261, 0.4538, 0.3414], ["O", 0.9812, 0.6824, 0.6414], ["O", 0.5341, 0.0915, 0.68], ["Hf", 0.1568, 0.2946, 0.3205], ["Hf", 0.1108, 0.4374, 0.6215], ["O", 0.6645, 0.8346, 0.3734], ["O", 0.2303, 0.6217, 0.4369], ["Al", 0.2892, 0.0032, 0.3843], ["Hf", 0.521, 0.8842, 0.3739], ["Hf", 0.1866, 0.6254, 0.7615], ["Hf", 0.0395, 0.9368, 0.3388], ["Hf", 0.0428, 0.974, 0.5781], ["Hf", 0.2026, 0.3689, 0.726], ["O", 0.0575, 0.2797, 0.6724], ["O", 0.3605, 0.9072, 0.3875], ["O", 0.9032, 0.8894, 0.4011], ["O", 0.4364, 0.4332, 0.5811], ["Hf", 0.0105, 0.821, 0.4627], ["Al", 0.3424, 0.211, 0.3089], ["Hf", 0.3976, 0.7532, 0.5956], ["O", 0.9784, 0.0931, 0.5829], ["O", 0.1936, 0.8144, 0.7402], ["O", 0.0796, 0.3385, 0.5568], ["O", 0.3836, 0.1515, 0.4141], ["O", 0.5361, 0.9454, 0.5697], ["O", 0.4864, 0.1453, 0.574], ["O", 0.8185, 0.1489, 0.6129], ["Hf", 0.9227, 0.0909, 0.6618], ["O", 0.8547, 0.2859, 0.5272], ["Al", 0.4428, 0.5215, 0.5237], ["Hf", 0.712, 0.7914, 0.3041], ["O", 0.4959, 0.718, 0.6589], ["Hf", 0.5209, 0.1784, 0.4735], ["O", 0.5747, 0.5871, 0.2924], ["O", 0.6466, 0.5218, 0.7883], ["O", 0.9201, 0.0912, 0.7406], ["O", 0.0377, 0.0309, 0.8156], ["O", 0.8775, 0.7935, 0.5857], ["O", 0.1476, 0.2301, 0.4508], ["O", 0.4125, 0.7157, 0.348], ["O", 0.0988, 0.5254, 0.6952], ["Al", 0.4553, 0.1156, 0.731], ["O", 0.8278, 0.9726, 0.2902], ["O", 0.6948, 0.3005, 0.6057], ["O", 0.7891, 0.5851, 0.6928], ["O", 0.6127, 0.6266, 0.8991], ["O", 0.5436, 0.3996, 0.4235], ["O", 0.2831, 0.4787, 0.655], ["Hf", 0.8332, 0.4248, 0.5529], ["Hf", 0.8185, 0.2479, 0.4473], ["O", 0.0654, 0.1168, 0.3562], ["Hf", 0.9262, 0.5224, 0.693], ["O", 0.997, 0.971, 0.4951], ["O", 0.3742, 0.7615, 0.7671], ["O", 0.249, 0.2509, 0.2699], ["O", 0.5065, 0.8655, 0.4537], ["O", 0.4218, 0.2653, 0.5072], ["O", 0.4917, 0.2613, 0.7572], ["O", 0.8951, 0.7104, 0.8514], ["O", 0.8514, 0.3133, 0.3648], ["O", 0.3023, 0.0908, 0.7133], ["Hf", 0.6672, 0.2598, 0.3329], ["Hf", 0.7209, 0.6626, 0.8361], ["O", 0.1349, 0.7576, 0.4482], ["Hf", 0.1466, 0.9212, 0.6957], ["O", 0.777, 0.2484, 0.2756], ["O", 0.8369, 0.4357, 0.459], ["H", 0.6046, 0.8698, 0.2355], ["H", 0.1983, 0.6867, 0.258], ["H", 0.5159, 0.5805, 0.2654], ["H", 0.1767, 0.7639, 0.3027], ["H", 0.5235, 0.5935, 0.8974], ["H", 0.4147, 0.8816, 0.9194], ["H", 0.093, 0.0002, 0.8285], ["H", 0.097, 0.1141, 0.7983]]}, "structure_after_r2scan": {"lattice_angstrom": [[12.271, 0.0, 0.0], [-6.135, 10.627, 0.0], [0.0, 0.0, 25.204]], "sites_fractional": [["Mo", 0.2302, 0.7066, 0.087], ["Te", 0.8974, 0.3743, 0.0161], ["Te", 0.9012, 0.3745, 0.158], ["Mo", 0.3971, 0.0429, 0.0879], ["Te", 0.0639, 0.7078, 0.0157], ["Te", 0.0642, 0.7081, 0.1586], ["Mo", 0.231, 0.2069, 0.0873], ["Te", 0.8985, 0.8743, 0.0154], ["Te", 0.8971, 0.8739, 0.1581], ["Mo", 0.397, 0.5417, 0.086], ["Te", 0.0649, 0.2068, 0.0152], ["Te", 0.0644, 0.2075, 0.1579], ["Mo", 0.5662, 0.8763, 0.0874], ["Te", 0.2311, 0.542, 0.0143], ["Te", 0.2318, 0.5409, 0.158], ["Mo", 0.5668, 0.376, 0.087], ["Te", 0.2316, 0.0413, 0.0155], ["Te", 0.2306, 0.0419, 0.1596], ["Mo", 0.7318, 0.7062, 0.0864], ["Te", 0.3983, 0.3742, 0.0156], ["Te", 0.3989, 0.3759, 0.1577], ["Mo", 0.8971, 0.0409, 0.0868], ["Te", 0.5653, 0.7093, 0.0152], ["Te", 0.5648, 0.7069, 0.1567], ["Mo", 0.7312, 0.2071, 0.0878], ["Te", 0.398, 0.8759, 0.0174], ["Te", 0.3972, 0.8746, 0.1585], ["Mo", 0.8976, 0.5414, 0.0876], ["Te", 0.5648, 0.2077, 0.0162], ["Te", 0.5651, 0.209, 0.1592], ["Mo", 0.0658, 0.8754, 0.0873], ["Te", 0.7324, 0.5408, 0.0148], ["Te", 0.7317, 0.5413, 0.1591], ["Mo", 0.0666, 0.3749, 0.0862], ["Te", 0.731, 0.0418, 0.0155], ["Te", 0.7329, 0.0422, 0.159], ["O", 0.2151, 0.8667, 0.6192], ["Hf", 0.2762, 0.9838, 0.5556], ["O", 0.184, 0.8865, 0.8362], ["O", 0.9774, 0.5957, 0.5169], ["Hf", 0.478, 0.8324, 0.7191], ["O", 0.9403, 0.4788, 0.609], ["O", 0.3074, 0.4464, 0.4753], ["O", 0.995, 0.808, 0.7473], ["O", 0.9735, 0.5606, 0.768], ["Hf", 0.7909, 0.082, 0.3208], ["Hf", 0.033, 0.7244, 0.81], ["O", 0.4495, 0.9618, 0.7638], ["Hf", 0.3313, 0.2984, 0.4394], ["O", 0.9558, 0.2209, 0.2947], ["Hf", 0.0818, 0.6907, 0.5808], ["Al", 0.3176, 0.1984, 0.7376], ["Hf", 0.9348, 0.3851, 0.2978], ["O", 0.4258, 0.8792, 0.8786], ["Hf", 0.3006, 0.8088, 0.4565], ["O", 0.8451, 0.7476, 0.3038], ["O", 0.4366, 0.6674, 0.5489], ["O", 0.8416, 0.0927, 0.4955], ["Hf", 0.2143, 0.5786, 0.3497], ["Hf", 0.7116, 0.5081, 0.4386], ["O", 0.5609, 0.5413, 0.5173], ["O", 0.0821, 0.8437, 0.536], ["O", 0.6051, 0.8693, 0.2839], ["O", 0.6717, 0.8588, 0.5785], ["O", 0.6585, 0.6453, 0.3775], ["O", 0.1308, 0.4479, 0.2895], ["O", 0.0646, 0.7983, 0.3212], ["O", 0.1898, 0.4117, 0.381], ["O", 0.1948, 0.0785, 0.5711], ["O", 0.6773, 0.8182, 0.481], ["O", 0.7609, 0.3567, 0.7126], ["Hf", 0.0147, 0.5602, 0.4387], ["O", 0.8161, 0.889, 0.6699], ["O", 0.63, 0.1089, 0.4914], ["O", 0.3325, 0.3357, 0.7071], ["Hf", 0.6366, 0.9477, 0.5125], ["O", 0.9, 0.6393, 0.4082], ["O", 0.1582, 0.6608, 0.8349], ["O", 0.6505, 0.6587, 0.6249], ["O", 0.4969, 0.2763, 0.3064], ["Hf", 0.3114, 0.838, 0.8197], ["O", 0.0274, 0.5458, 0.3561], ["O", 0.1928, 0.6134, 0.5938], ["O", 0.7851, 0.6914, 0.4726], ["Al", 0.9029, 0.1929, 0.5554], ["O", 0.7557, 0.7988, 0.7755], ["O", 0.6104, 0.0587, 0.341], ["O", 0.0491, 0.9595, 0.6652], ["Hf", 0.6262, 0.3976, 0.717], ["O", 0.341, 0.3293, 0.3529], ["O", 0.2132, 0.7204, 0.2905], ["O", 0.2699, 0.7941, 0.5349], ["Hf", 0.9103, 0.6314, 0.3263], ["Hf", 0.545, 0.3878, 0.5676], ["Hf", 0.5373, 0.4519, 0.3418], ["O", 0.5336, 0.4027, 0.6507], ["Al", 0.8027, 0.6555, 0.6287], ["Al", 0.1502, 0.3854, 0.4507], ["O", 0.6508, 0.9403, 0.6835], ["O", 0.6242, 0.2289, 0.4137], ["O", 0.894, 0.5116, 0.2702], ["Hf", 0.4231, 0.4907, 0.6585], ["O", 0.0068, 0.3837, 0.4489], ["O", 0.1114, 0.9479, 0.4099], ["Hf", 0.6964, 0.7159, 0.5436], ["O", 0.741, 0.5454, 0.5725], ["O", 0.1485, 0.4131, 0.7724], ["O", 0.84, 0.1151, 0.3974], ["O", 0.6377, 0.3692, 0.5003], ["O", 0.1824, 0.1786, 0.7681], ["Hf", 0.9146, 0.9162, 0.7394], ["Al", 0.6542, 0.8029, 0.6479], ["O", 0.374, 0.8214, 0.6629], ["Hf", 0.9647, 0.0704, 0.4402], ["Al", 0.7245, 0.7753, 0.4235], ["O", 0.3352, 0.991, 0.4773], ["Hf", 0.6002, 0.1297, 0.6009], ["O", 0.2333, 0.0448, 0.3246], ["O", 0.7035, 0.4549, 0.3542], ["O", 0.9837, 0.6982, 0.645], ["O", 0.5311, 0.1028, 0.6696], ["Hf", 0.1375, 0.2832, 0.3181], ["Hf", 0.0881, 0.4292, 0.6231], ["O", 0.6619, 0.8531, 0.3773], ["O", 0.2123, 0.6177, 0.431], ["Al", 0.2707, 0.0023, 0.3877], ["Hf", 0.5054, 0.8765, 0.3682], ["Hf", 0.1611, 0.5809, 0.7633], ["Hf", 0.0153, 0.9345, 0.3373], ["Hf", 0.0129, 0.9702, 0.586], ["Hf", 0.1372, 0.2909, 0.7228], ["O", 0.9912, 0.2725, 0.6699], ["O", 0.3463, 0.9068, 0.3824], ["O", 0.8877, 0.8825, 0.4035], ["O", 0.3931, 0.4302, 0.5847], ["Hf", 0.9914, 0.8142, 0.4639], ["Al", 0.3254, 0.2033, 0.3076], ["Hf", 0.3732, 0.7603, 0.5906], ["O", 0.9417, 0.0835, 0.5956], ["O", 0.1865, 0.7747, 0.7447], ["O", 0.0556, 0.3269, 0.5588], ["O", 0.3683, 0.1595, 0.4129], ["O", 0.5093, 0.9409, 0.5672], ["O", 0.4578, 0.1376, 0.5587], ["O", 0.7692, 0.136, 0.603], ["Hf", 0.8447, 0.0745, 0.664], ["O", 0.8397, 0.2887, 0.5251], ["Al", 0.4091, 0.5222, 0.5278], ["Hf", 0.6987, 0.7751, 0.3124], ["O", 0.4922, 0.6897, 0.6739], ["Hf", 0.4964, 0.1743, 0.4747], ["O", 0.5614, 0.5872, 0.2839], ["O", 0.6247, 0.5012, 0.7759], ["O", 0.9487, 0.0967, 0.73], ["O", 0.017, 0.0, 0.814], ["O", 0.8656, 0.7864, 0.5809], ["O", 0.1309, 0.2275, 0.454], ["O", 0.3948, 0.7013, 0.3465], ["O", 0.088, 0.5372, 0.6896], ["Al", 0.445, 0.0796, 0.7262], ["O", 0.852, 0.957, 0.304], ["O", 0.6676, 0.3158, 0.5955], ["O", 0.7747, 0.5683, 0.6876], ["O", 0.6119, 0.6386, 0.8818], ["O", 0.5213, 0.4264, 0.4198], ["O", 0.2393, 0.4436, 0.662], ["Hf", 0.8156, 0.4295, 0.5456], ["Hf", 0.8001, 0.2421, 0.4461], ["O", 0.0598, 0.1173, 0.3608], ["Hf", 0.9113, 0.5163, 0.6929], ["O", 0.976, 0.9638, 0.4981], ["O", 0.3529, 0.7069, 0.7718], ["O", 0.2268, 0.235, 0.2673], ["O", 0.4934, 0.8655, 0.4495], ["O", 0.406, 0.2771, 0.5038], ["O", 0.4755, 0.2305, 0.7497], ["O", 0.8736, 0.678, 0.8471], ["O", 0.8303, 0.3131, 0.3648], ["O", 0.286, 0.044, 0.7138], ["Hf", 0.6486, 0.2463, 0.3343], ["Hf", 0.7139, 0.652, 0.82], ["O", 0.1192, 0.7568, 0.4445], ["Hf", 0.1405, 0.8687, 0.6914], ["O", 0.7555, 0.2342, 0.2759], ["O", 0.8256, 0.4308, 0.4537], ["H", 0.5704, 0.8728, 0.2501], ["H", 0.1814, 0.6872, 0.2555], ["H", 0.5272, 0.5679, 0.2483], ["H", 0.165, 0.7643, 0.3022], ["H", 0.5263, 0.6167, 0.8878], ["H", 0.4525, 0.9009, 0.9145], ["H", 0.0617, 0.9631, 0.8316], ["H", 0.0923, 0.0861, 0.7985]]}, "definitions": "The barrier for holes is the channel's valence edge less the insulator's, and that for electrons is the insulator's conduction edge less the channel's. By our own rule, the glass's valence edge passes over one filled level for every 20 anions, which in oxides usually puts it 0.2 to 0.7 eV under the highest, and with nitrogen can put it further. Its conduction edge passes over up to as many empty levels that are spread over fewer than ten atoms.", "run_times": ["r²SCAN and HSE06 on the channel in our DFT code, 2 runs (3 to 12 atoms): 17 to 235 s each on 16 vCPUs (AMD EPYC, Intel Xeon).", "melt, quench and vibrations of the glass with PET-MAD, 6 runs (116 atoms): 1,861 to 2,797 s each on 4 vCPUs (AMD EPYC).", "r²SCAN relaxation of the glass in our DFT code, 6 runs (116 atoms): 190 to 754 s each on 16 vCPUs (AMD EPYC, Intel Xeon).", "levels of the glass in our DFT code, once with HSE06 and twice with dielectric-dependent PBE0, 6 runs (116 atoms): 586 to 992 s each on 16 vCPUs (AMD EPYC, Intel Xeon).", "melt and quench of the film with PET-MAD, 16 runs (157 atoms): 2,080 to 4,168 s each on 4 vCPUs (AMD EPYC).", "relaxation of the sheet on the film with PET-MAD and D3, 16 runs (193 atoms): 593 to 836 s each on 4 vCPUs (AMD EPYC).", "r²SCAN+rVV10 relaxation of the stack in our DFT code, 16 runs (193 atoms): 154 to 281 s each on 16 vCPUs (AMD EPYC, Intel Xeon)."]}